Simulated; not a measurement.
{"formula": "CaMgGe2O6", "space_group": "C2/c", "property": "lattice thermal conductivity", "of": {"temperature_K": 600}, "method": {"name": "the phonons' Boltzmann equation with three-phonon, four-phonon and isotope scattering, and wave-like tunnelling between branches, on forces from r²SCAN", "program": "The DFT code, phono3py 4.13 and FourPhonon 1.3, with our own scripts for the force constants", "known_error": "In our test of r²SCAN near 300 K on 44 crystals that are bonded in three dimensions, it lay typically 13% above single crystals' measured values and 50% above polycrystals', and one in ten was off by a factor of 2."}, "notes": ["The crystal is taken as perfectly ordered, and any mixing of its elements on one kind of site, as in a solid solution, would usually lower the conductivity, and greatly if their masses differ widely.", "The conductivity is a mean over directions, for the perfect lattice as it is at 0 K, whether or not that survives to this temperature.", "The force constants were fitted to the forces in 70 randomly displaced supercells, with Born charges found by perturbation theory with r²SCAN.", "The strongest bonds set the cubic forces' share, which says little of a loosely held atom.", "The carriers' medians are weighted by the heat that each mode carries, and that of the free path needn't be the product of the other two. These medians follow whichever modes still carry the heat, so more scattering can raise them.", "Branches are counted from the lowest at each wavevector.", "The phonons' mesh has 350 wavevectors, and a listed mode's share of the heat is that of all its equivalent wavevectors together. The modes nearest Γ also stand for the longer waves that the mesh misses, so their shares, and those of the lowest frequencies, depend on the mesh.", "Tunnelling between branches is in the conductivity, and is left out of the shares of the heat and of the medians.", "The grains' walls are taken to scatter every phonon. The values by axis within one grain have the bulk crystal's tunnelling.", "An element's sites are numbered in the order in which the structure lists them.", "Wavevectors q are in the reciprocal axes of the conventional cell.", "The remaining notes are on the crystal's structure and ground state.", "The gap in r²SCAN is typically 20 to 30% too narrow, by our tests."], "values": {"conductivity_W_per_m_K": 3.1, "conductivity_by_axis_W_per_m_K": {"a": 2.8, "b": 2.5, "c": 3.8}, "principal_conductivities_W_per_m_K": [2.5, 2.8, 3.9], "isotopically_pure_conductivity_W_per_m_K": 3.1, "conductivity_in_100_nm_grains_W_per_m_K": 2.6, "conductivity_by_axis_within_one_100_nm_grain_W_per_m_K": {"a": 2.4, "b": 2.1, "c": 3.4}, "frequency_below_which_heat_is_carried_in_100_nm_grains_cm-1": {"50%": 86, "90%": 284}, "percent_of_heat_by_the_lowest_three_branches_in_100_nm_grains": 63, "lattice_thermal_diffusivity_mm2_per_s": 0.97, "isochoric_heat_capacity_MJ_per_m3_K": 3.18, "heat_carriers": {"median_free_path_nm": 11, "median_speed_km_per_s": 3.3, "median_lifetime_ps": 3.1, "percent_of_heat_capacity_that_carries_half_the_heat": 0.78}, "frequency_below_which_heat_is_carried_cm-1": {"50%": 73, "90%": 253}, "percent_of_heat_by_frequency_cm-1": {"0 to 50": 28, "50 to 100": 37, "100 to 150": 14, "150 to 200": 6, "200 to 250": 5, "250 to 300": 3, "300 to 350": 1, "350 to 400": 2, "over 400": 4}, "percent_of_heat_by_branch": {"1": 21, "2": 27, "3": 20, "4": 4, "5": 3, "6": 2, "7 to 60": 22}, "modes_that_carry_the_most_heat": [{"branch": 3, "at": "q = (1/5, 0, 0)", "equivalent_wavevectors": 2, "frequency_cm-1": 48, "speed_km_per_s": 6.9, "lifetime_ps": 15, "percent_of_heat": 4.6}, {"branch": 2, "at": "q = (0, 1/5, 0)", "equivalent_wavevectors": 2, "frequency_cm-1": 31, "speed_km_per_s": 4.1, "lifetime_ps": 22, "percent_of_heat": 2.8}, {"branch": 2, "at": "q = (0, 0, 1/7)", "equivalent_wavevectors": 2, "frequency_cm-1": 36, "speed_km_per_s": 3.9, "lifetime_ps": 19, "percent_of_heat": 2.5}, {"branch": 3, "at": "q = (0, 0, 1/7)", "equivalent_wavevectors": 2, "frequency_cm-1": 63, "speed_km_per_s": 6.6, "lifetime_ps": 6.0, "percent_of_heat": 2.4}, {"branch": 1, "at": "q = (1/5, 1/5, 0)", "equivalent_wavevectors": 4, "frequency_cm-1": 35, "speed_km_per_s": 3.4, "lifetime_ps": 17, "percent_of_heat": 2.4}, {"branch": 3, "at": "q = (0, 1/5, 0)", "equivalent_wavevectors": 2, "frequency_cm-1": 43, "speed_km_per_s": 5.6, "lifetime_ps": 8.7, "percent_of_heat": 2.1}, {"branch": 3, "at": "q = (0, 1/5, 1/7)", "equivalent_wavevectors": 4, "frequency_cm-1": 76, "speed_km_per_s": 5.8, "lifetime_ps": 4.0, "percent_of_heat": 1.9}, {"branch": 2, "at": "q = (1/5, 0, −1/7)", "equivalent_wavevectors": 2, "frequency_cm-1": 39, "speed_km_per_s": 4.0, "lifetime_ps": 14, "percent_of_heat": 1.9}], "heat_capacity_weighted_anharmonic_linewidth_percent_of_frequency": 3.8, "cubic_forces_at_classical_thermal_displacements_percent_of_harmonic": 22, "four_phonon_percent_of_heat_carrying_phonons_scattering": 13, "tunnelling_percent_of_conductivity": 24}, "structure": {"cell": {"a": 10.124, "b": 8.95, "c": 5.432, "beta": 105.28}, "sites": [["Ca", "4e", 0, 0.1949, 0.25], ["Mg", "4e", 0, 0.5886, 0.25], ["Ge", "8f", 0.2156, 0.0991, 0.7727], ["O", "8f", 0.1081, 0.4089, 0.1333], ["O", "8f", 0.1355, 0.2633, 0.6591], ["O", "8f", 0.1411, 0.0286, 0.0144]], "relaxed_in": "r²SCAN", "starting_structure": "a calculated one from the Materials Cloud three-dimensional crystals database, as copied in the data set Massive Atomic Diversity"}, "ground_state": {"method": "r²SCAN", "program": "dft", "energy_above_hull_meV_per_atom": 0, "magnetic_order": "none"}, "notes_on_the_results": {"notes": ["The direction of the lowest principal value lies along b.", "The conductivity would be 12% higher without four-phonon scattering, and unchanged in the relaxation-time approximation.", "Our own correction for the longest sound waves, which phono3py's mesh samples poorly, gives 11% of the conductivity.", "Tunnelling isn't calculated again for the mean values without four-phonon scattering, with one isotope of each element and in grains, but is held at 0.72 W/(m K).", "By the fitted force constants, the lowest optical mode at Γ is 94 cm⁻¹, moving the atoms mostly along c, with 62% of its kinetic energy on Ge and 37% on O (33% on O3); and the lowest mode of the waves that double the cell, at q = (1/2, 1/2, 0), is 69 cm⁻¹, with 59% of its kinetic energy on Ge, 26% on O (14% on O3) and 11% on Ca.", "A separate calculation of its harmonic spectrum, by frozen waves, found no imaginary mode at its own wavevectors."]}, "run_times": {"this_property": ["Drawing of randomly displaced supercells: 2 s on 4 vCPUs (AMD EPYC).", "r²SCAN single point, 68 runs: from 8 s (80 atoms, 4 k-points) to 28 s (100 atoms, 2×2×2 k-mesh) on 16 vCPUs (AMD EPYC), summing to 17 min.", "r²SCAN single point, 6 runs: from 22 s (60 atoms, 6 k-points) to 24 s (100 atoms, 2 k-points) on 4 vCPUs (AMD EPYC), summing to 2.3 min.", "r²SCAN DFPT permittivity and Born charges with their ground state (20 atoms, 48 k-points, further k-points of its own for the field's response): 20 s on 16 vCPUs (AMD EPYC).", "phono3py and FourPhonon, phonon Boltzmann transport with three-phonon scattering and randomly sampled four-phonon processes, after a fit of force constants to given forces (20 atoms, 350 three-phonon q-points): 5.7 min on 16 vCPUs (AMD EPYC).", "Together these used 6.3 vCPU-hours."]}}